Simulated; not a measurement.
{"material": "amorphous Dy₀.₇Y₀.₃O₁.₅ on 3C-SiC", "family": "amorphous insulators on silicon, germanium and other cubic channels", "design": {"channel": "3C-SiC", "host": "Dy", "guest": "Y", "share": 0.3, "nitrogen": 0}, "what": "one cell of amorphous Dy₀.₇Y₀.₃O₁.₅", "formula": "Dy28Y12O60", "method": "Quenched from the melt with the learned potential PET-MAD, which also gave the vibrations, and relaxed with its cell in r²SCAN (our DFT code). The gap with vibrations is from one snapshot, so its difference from the gap at rest is noisy. A gap is at Γ. It passes over one filled level for every 20 anions, and up to as many empty ones that are spread over fewer than ten atoms. The optical permittivity is from r²SCAN in VASP.", "check_against_measurements": {"summary": "This method failed its check, against internal photoemission from one group on 12 channels and photoemission from seven groups on silicon. Between channels, a change in the insulator's conduction edge over the channel's valence edge was 0.68 eV off (root mean square), where 0.5 was allowed and predicting no change gives 0.70. A change of insulator was 0.69 eV off for electrons, against 0.64, and 0.87 for holes, against 0.92. Without silica, both were about twice as far off as predicting no change. Against internal photoemission, the conduction edges of insulators other than silica lay 0.5 eV too low on silicon, on average, and 0.5 eV too high on germanium. Barriers for holes were 0.7 eV too high on average, and Al₂O₃'s and HfO₂'s on silicon 0.9 to 2.3 eV too high. Nine of the alloy channels weren't compared, SiGe among them. The channel's gap, which the barrier for electrons subtracts, is unchecked, as are the density, the permittivity and the bonds.", "properties": {}}, "known_limit": "Where our DFT code holds a lanthanide's 4f shell in the core, it uses pslibrary's PAW files with an added f projector. That projector was set by agreement with VASP, so a repeat in VASP isn't wholly independent.", "caveats": ["The learned potential treated Dy as Y. DFT has Dy with its 4f shell in the core, so the edges leave out any 4f levels.", "By our own rule, a cell is partly crystallised if its cations' strongest Bragg peak is over half a perfect crystal's. Glassy ones have 0.15 to 0.4 of it, and some lie between.", "The hybrid's gaps of these glasses can miss those of real films by about 2 eV either way. Silica's is 9.9 eV against a measured 8.9 (Afanas'ev and Stesmans, 2000)."], "quench_ps": 14.1, "partly_crystallised": false, "density_g_cm3": 7.011, "optical_permittivity_zz": 3.752, "gap_ev": {"r2scan": 3.784, "hse06": 4.771, "dielectric_dependent_pbe0": 5.652, "dielectric_dependent_pbe0_with_vibrations": 5.335}, "cations": {"Dy": {"anions_around": 5.929, "median_bond_angstrom": 2.272}, "Y": {"anions_around": 6.333, "median_bond_angstrom": 2.283}}, "largest_force_left_ev_angstrom": 0.063, "structure_from_learned_potential": {"lattice_angstrom": [[11.618, 0.0, 0.0], [0.0, 11.618, 0.0], [0.0, 0.0, 11.618]], "sites_fractional": [["Y", 0.9593, 0.778, 0.1675], ["Y", 0.2354, 0.7434, 0.9208], ["O", 0.4311, 0.3459, 0.4851], ["Dy", 0.2638, 0.2404, 0.1059], ["Dy", 0.7368, 0.0923, 0.8112], ["O", 0.6167, 0.1257, 0.1983], ["Y", 0.5557, 0.4056, 0.6219], ["Dy", 0.7178, 0.2678, 0.1002], ["O", 0.5682, 0.7913, 0.8551], ["O", 0.4326, 0.8069, 0.616], ["Dy", 0.4829, 0.0407, 0.0818], ["O", 0.8351, 0.22, 0.9289], ["Y", 0.7025, 0.9596, 0.2871], ["Dy", 0.6857, 0.8574, 0.9771], ["O", 0.6364, 0.4989, 0.7645], ["O", 0.0632, 0.8411, 0.0163], ["O", 0.7281, 0.0797, 0.4314], ["Y", 0.2082, 0.4232, 0.8309], ["O", 0.6554, 0.3215, 0.4689], ["O", 0.5813, 0.0419, 0.9167], ["Dy", 0.4887, 0.2318, 0.8437], ["Dy", 0.0001, 0.2652, 0.0387], ["Y", 0.9712, 0.464, 0.2733], ["O", 0.9938, 0.3947, 0.8807], ["O", 0.3652, 0.5447, 0.217], ["O", 0.1568, 0.2397, 0.9258], ["O", 0.0009, 0.5876, 0.1286], ["O", 0.988, 0.7225, 0.3444], ["Dy", 0.8085, 0.2335, 0.5281], ["O", 0.3931, 0.3511, 0.7302], ["Dy", 0.9871, 0.8819, 0.8506], ["O", 0.1193, 0.3541, 0.175], ["Dy", 0.5207, 0.2169, 0.362], ["O", 0.1903, 0.3139, 0.4478], ["Dy", 0.6519, 0.4819, 0.3688], ["Dy", 0.4495, 0.7203, 0.1771], ["Dy", 0.5132, 0.723, 0.4615], ["Y", 0.9998, 0.2147, 0.7697], ["O", 0.9255, 0.7013, 0.8107], ["Dy", 0.0477, 0.4115, 0.5646], ["O", 0.3507, 0.6357, 0.811], ["O", 0.0672, 0.0446, 0.8099], ["Y", 0.1972, 0.5356, 0.1178], ["Dy", 0.8325, 0.6879, 0.4378], ["Dy", 0.7711, 0.3855, 0.826], ["Dy", 0.0256, 0.9007, 0.422], ["O", 0.8812, 0.9218, 0.2757], ["O", 0.1064, 0.1233, 0.1411], ["O", 0.8929, 0.3387, 0.666], ["O", 0.1496, 0.7913, 0.7611], ["O", 0.4076, 0.1089, 0.4586], ["O", 0.5417, 0.6023, 0.0424], ["O", 0.265, 0.7255, 0.1137], ["O", 0.807, 0.5549, 0.2993], ["O", 0.6816, 0.8292, 0.4335], ["O", 0.3948, 0.3028, 0.2384], ["O", 0.6056, 0.5688, 0.5244], ["Dy", 0.3051, 0.9792, 0.3773], ["Dy", 0.0822, 0.2096, 0.331], ["O", 0.7888, 0.4827, 0.9899], ["O", 0.3869, 0.8092, 0.3386], ["Dy", 0.528, 0.6143, 0.854], ["O", 0.5773, 0.8809, 0.1369], ["O", 0.6317, 0.3991, 0.2026], ["O", 0.1481, 0.2871, 0.6851], ["O", 0.8583, 0.097, 0.6576], ["Y", 0.1893, 0.9486, 0.1166], ["Y", 0.9561, 0.5724, 0.9429], ["O", 0.1472, 0.5747, 0.9377], ["O", 0.9324, 0.5646, 0.5338], ["O", 0.1334, 0.0598, 0.428], ["O", 0.3073, 0.929, 0.957], ["O", 0.3767, 0.1626, 0.9809], ["O", 0.1554, 0.7811, 0.5145], ["O", 0.1501, 0.8745, 0.2787], ["O", 0.3073, 0.4109, 0.0095], ["O", 0.5837, 0.3231, 0.9776], ["O", 0.341, 0.6092, 0.4731], ["Dy", 0.4709, 0.4271, 0.1032], ["Dy", 0.209, 0.703, 0.353], ["O", 0.8005, 0.7388, 0.0729], ["O", 0.9498, 0.3102, 0.4199], ["O", 0.3341, 0.0459, 0.2031], ["O", 0.8213, 0.9503, 0.8983], ["Dy", 0.4808, 0.9273, 0.752], ["O", 0.1459, 0.5294, 0.3236], ["Dy", 0.3127, 0.4415, 0.3719], ["Dy", 0.3111, 0.2319, 0.5857], ["Y", 0.2829, 0.6909, 0.6381], ["Dy", 0.0176, 0.6889, 0.6499], ["O", 0.6369, 0.9838, 0.6891], ["O", 0.583, 0.6418, 0.2861], ["O", 0.9054, 0.8266, 0.5581], ["O", 0.6489, 0.2582, 0.7324], ["Dy", 0.715, 0.5828, 0.127], ["O", 0.3745, 0.0979, 0.7306], ["O", 0.8847, 0.3097, 0.1778], ["Y", 0.7591, 0.9507, 0.5644], ["Dy", 0.2418, 0.0809, 0.8592], ["O", 0.1468, 0.5412, 0.6689]]}, "structure_after_r2scan": {"lattice_angstrom": [[11.638, 0.117, -0.087], [0.117, 11.593, 0.014], [-0.087, 0.014, 11.547]], "sites_fractional": [["Y", 0.9617, 0.7789, 0.1639], ["Y", 0.2338, 0.7419, 0.9202], ["O", 0.4299, 0.3377, 0.489], ["Dy", 0.2647, 0.2401, 0.1066], ["Dy", 0.7377, 0.0931, 0.8126], ["O", 0.6156, 0.1238, 0.1982], ["Y", 0.5534, 0.4026, 0.6232], ["Dy", 0.7175, 0.2636, 0.1049], ["O", 0.5692, 0.7892, 0.8552], ["O", 0.4304, 0.8061, 0.6167], ["Dy", 0.4831, 0.0404, 0.0839], ["O", 0.8318, 0.2203, 0.9338], ["Y", 0.6952, 0.9548, 0.2888], ["Dy", 0.6851, 0.8599, 0.9764], ["O", 0.6347, 0.4966, 0.7646], ["O", 0.0626, 0.8432, 0.0125], ["O", 0.7165, 0.0815, 0.4316], ["Y", 0.2132, 0.4231, 0.8288], ["O", 0.6558, 0.3222, 0.472], ["O", 0.5833, 0.0418, 0.9188], ["Dy", 0.4893, 0.2313, 0.847], ["Dy", 0.999, 0.2672, 0.0391], ["Y", 0.9746, 0.4683, 0.2717], ["O", 0.9857, 0.3941, 0.8796], ["O", 0.366, 0.5465, 0.2187], ["O", 0.1569, 0.2414, 0.9246], ["O", 0.0008, 0.5893, 0.1254], ["O", 0.0018, 0.7226, 0.3402], ["Dy", 0.8108, 0.232, 0.5263], ["O", 0.3892, 0.3492, 0.7324], ["Dy", 0.9864, 0.8846, 0.8461], ["O", 0.1191, 0.3562, 0.172], ["Dy", 0.5251, 0.213, 0.3695], ["O", 0.1902, 0.316, 0.4469], ["Dy", 0.6622, 0.4847, 0.3722], ["Dy", 0.4487, 0.7204, 0.177], ["Dy", 0.5118, 0.7208, 0.463], ["Y", 0.0027, 0.2176, 0.7713], ["O", 0.9246, 0.7044, 0.8062], ["Dy", 0.0465, 0.4109, 0.5629], ["O", 0.3504, 0.6324, 0.8125], ["O", 0.0684, 0.0456, 0.8108], ["Y", 0.1975, 0.5344, 0.117], ["Dy", 0.8409, 0.7008, 0.4246], ["Dy", 0.7728, 0.384, 0.8273], ["Dy", 0.0297, 0.9036, 0.4235], ["O", 0.8726, 0.9076, 0.2873], ["O", 0.106, 0.1252, 0.1395], ["O", 0.8921, 0.3386, 0.6634], ["O", 0.1479, 0.79, 0.7586], ["O", 0.4088, 0.1052, 0.4597], ["O", 0.5388, 0.6017, 0.0442], ["O", 0.2601, 0.7268, 0.116], ["O", 0.811, 0.562, 0.2955], ["O", 0.6774, 0.8285, 0.4359], ["O", 0.3979, 0.3025, 0.2408], ["O", 0.5929, 0.5615, 0.5252], ["Dy", 0.3047, 0.9789, 0.3776], ["Dy", 0.0845, 0.213, 0.3303], ["O", 0.7871, 0.4906, 0.9843], ["O", 0.3859, 0.8085, 0.3372], ["Dy", 0.5287, 0.6133, 0.856], ["O", 0.5762, 0.8786, 0.1375], ["O", 0.6368, 0.4008, 0.2059], ["O", 0.1477, 0.2866, 0.6843], ["O", 0.8561, 0.0945, 0.6577], ["Y", 0.1896, 0.9487, 0.1139], ["Y", 0.9539, 0.5742, 0.9392], ["O", 0.1457, 0.5741, 0.9351], ["O", 0.9331, 0.568, 0.5242], ["O", 0.1352, 0.0624, 0.4288], ["O", 0.3078, 0.927, 0.9558], ["O", 0.3757, 0.1609, 0.9798], ["O", 0.1569, 0.7842, 0.5128], ["O", 0.1486, 0.8801, 0.277], ["O", 0.3086, 0.4088, 0.0112], ["O", 0.5829, 0.3224, 0.9824], ["O", 0.3397, 0.6091, 0.4729], ["Dy", 0.4721, 0.4266, 0.1084], ["Dy", 0.2101, 0.7036, 0.3493], ["O", 0.799, 0.7404, 0.075], ["O", 0.9499, 0.3074, 0.4202], ["O", 0.3332, 0.0467, 0.2031], ["O", 0.8229, 0.9508, 0.9034], ["Dy", 0.4819, 0.9265, 0.7506], ["O", 0.1494, 0.5287, 0.3205], ["Dy", 0.316, 0.4418, 0.3737], ["Dy", 0.3107, 0.229, 0.5857], ["Y", 0.2824, 0.6908, 0.6374], ["Dy", 0.0177, 0.6891, 0.6472], ["O", 0.6392, 0.9793, 0.693], ["O", 0.5827, 0.6406, 0.2887], ["O", 0.9086, 0.8294, 0.5552], ["O", 0.6478, 0.2563, 0.7367], ["Dy", 0.7144, 0.5838, 0.1258], ["O", 0.3757, 0.0973, 0.7309], ["O", 0.8855, 0.3147, 0.1781], ["Y", 0.7572, 0.9509, 0.5645], ["Dy", 0.2441, 0.0811, 0.858], ["O", 0.1466, 0.5402, 0.6665]]}, "run_times": ["r²SCAN and HSE06 on the channel's crystal in our DFT code (8 atoms): 9 s on 16 vCPUs (AMD EPYC).", "melt, quench and vibrations of the glass with PET-MAD, 6 runs (100 atoms): 1,499 to 1,558 s each on 4 vCPUs (AMD EPYC).", "r²SCAN relaxation of the glass in our DFT code, 6 runs (100 atoms): 156 to 472 s each on 16 vCPUs (Intel Xeon).", "levels of the glass in our DFT code, once with HSE06 and twice with dielectric-dependent PBE0, 6 runs (100 atoms): 427 to 939 s each on 16 vCPUs (Intel Xeon).", "melt and quench of the insulator on the channel with PET-MAD, 10 runs (225 atoms): 623 to 1,046 s each on 16 vCPUs (AMD EPYC, Intel Xeon).", "r²SCAN relaxation of the stack in our DFT code, 10 runs (225 atoms): 120 to 270 s each on 16 vCPUs (AMD EPYC, Intel Xeon)."]}